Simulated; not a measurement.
{"formula": "C4H16Ga2MnN4S4", "space_group": "C2/c", "property": "band gap and magnetic moments under pressure", "method": {"name": "r²SCAN+rVV10, from cells of slightly less and more volume with the shape and atoms relaxed, at 0 K", "program": "dft", "known_error": "In our tests of r²SCAN on nine mostly stiff crystals without moments, the gap's dE/d ln V was on average 1.0 eV from the measured one and its dE/dP 7 meV per GPa, though a soft crystal's error per GPa can be many times that, and those tests say nothing of a magnet's slopes."}, "notes": ["The remaining notes are on the crystal's structure and ground state.", "Without a U, the gap in r²SCAN+rVV10 of a compound with moments on an open d shell can be several times too narrow.", "r²SCAN+rVV10 can choose the wrong magnetic order, or give one to a crystal that really has none."], "structure": {"cell": {"a": 14.057, "b": 7.795, "c": 12.067, "beta": 100.11}, "sites": [["N", "8f", 0.1406, 0.0401, 0.9545], ["N", "8f", 0.2408, 0.1438, 0.1708], ["H", "8f", 0.0595, 0.0741, 0.0823], ["H", "8f", 0.0755, 0.145, 0.5491], ["H", "8f", 0.0825, 0.079, 0.8972], ["H", "8f", 0.1702, 0.06, 0.4184], ["H", "8f", 0.1728, 0.0762, 0.7292], ["H", "8f", 0.1937, 0.3607, 0.7772], ["H", "8f", 0.1965, 0.2194, 0.2084], ["H", "8f", 0.2512, 0.1159, 0.6313], ["Mn", "4c", 0.25, 0.25, 0], ["Ga", "8f", 0.0007, 0.4873, 0.3738], ["C", "8f", 0.1105, 0.0193, 0.5592], ["C", "8f", 0.1969, 0.0279, 0.6537], ["S", "4e", 0, 0.266, 0.25], ["S", "4e", 0, 0.7083, 0.25], ["S", "8f", 0.1241, 0.4972, 0.0259]], "relaxed_in": "r²SCAN+rVV10", "starting_structure": "a measured one from the Crystallography Open Database"}, "values": {"gap_slope_with_pressure_meV_per_GPa": -75.1, "gap_slope_with_log_volume_eV": 1.67, "least_direct_gap_slope_with_log_volume_eV": 1.62, "log_moment_slope_with_log_volume": 0.01, "hydrostatic_bulk_modulus_GPa": 22.3}, "ground_state": {"method": "r²SCAN+rVV10", "program": "dft", "energy_above_hull_meV_per_atom": 69, "band_gap_eV": 2.52, "magnetic_order": "antiferromagnetic"}, "notes_on_the_results": {"notes": ["With 2% less and more volume (steps of 0.02 in ln V), and the shape and atoms relaxed, in the same magnetic order, the pressure changes by +0.48 and −0.41 GPa, which is a bulk modulus of 22.3 GPa. Each 1% of volume changes a by 0.24%, b by 0.54% and c by 0.20%, and the angles too.", "The r²SCAN+rVV10 gap changes by −35 meV when squeezed and by +32 meV when stretched, so dE/d ln V is 1.67 eV and dE/dP is −75.1 meV per GPa.", "The least direct gap changes by −33 meV when squeezed and by +31 meV when stretched, so its dE/d ln V is 1.62 eV and its dE/dP is −72.6 meV per GPa.", "The integral of the spin density's size, which is 0.16 μB per atom, changes by −0.03% when squeezed and by +0.03% when stretched, so d ln m/d ln V is 0.01.", "The remaining notes are on the crystal's structure and ground state.", "The spins lie 7.2 Å or more apart and hardly couple, so they would be paramagnetic at all but the lowest temperatures."]}, "run_times": {"this_property": ["r²SCAN+rVV10 relaxation in a fixed cell, 7 runs (124 atoms, 32 k-points, spin-polarised): from 2.3 min (2 steps) to 4.5 min (6 steps) on 16 vCPUs (AMD EPYC), summing to 25 min.", "r²SCAN+rVV10 single point with band energies, 3 runs (124 atoms, 32 k-points, bands at 36 k-points, spin-polarised): 1.9 to 2.8 min each on 16 vCPUs (AMD EPYC), summing to 6.9 min.", "Together these used 8.5 vCPU-hours."]}}